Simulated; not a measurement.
{"formula": "Ba2MgWO6", "space_group": "Fm-3m", "property": "the optical frequencies, with the atoms that move in each", "method": {"name": "lattice dynamics at Γ, starting from the crystal as relaxed in PBE+U (U = 6.2 eV on W)", "program": "our DFT code", "run_in": "PBE+U", "as_run": ["Our DFT code calculated the vibrations at Γ by perturbation theory in PBE+U, for the relaxed crystal."], "in_general": "The harmonic frequencies at the zone centre of the primitive cell are calculated in the ground state's own method and magnetic order, for a metal or an insulator. They leave out the longitudinal shift, anharmonicity and the rest of the zone, so they can't show that a crystal is stable. Against 15 or more crystals' measurements, r²SCAN's and HSE06's highest frequency was typically 2 or 3% off, more if soft. Our DFT code gives the force constants, or VASP the forces on displaced atoms, from which our own scripts take them. The scripts impose the crystal's symmetry and the acoustic sum rule, and find the modes."}, "notes": ["Our DFT code calculated the vibrations at Γ by perturbation theory in PBE+U, for the relaxed crystal."], "values": {"lowest_optical_vibration_at_Γ_in_cm⁻¹": 111, "highest_vibration_at_Γ_without_the_longitudinal_shift_in_cm⁻¹": 782}, "structure": {"cell": {"a": 8.18}, "sites": [["Ba", "8c", 0.25, 0.25, 0.25], ["Mg", "4a", 0, 0, 0], ["W", "4b", 0.5, 0.5, 0.5], ["O", "24e", 0.2622, 0, 0]], "relaxed_in": "PBE+U (U = 6.2 eV on W)", "starting_structure": "a measured one from the Crystallography Open Database"}, "notes_on_the_results": {"notes": ["Optical vibrations at Γ in cm⁻¹, each with the element that has the largest share of its kinetic energy: 111 (×3, 100% Ba), 116 (×3, 100% O), 121 (×3, 52% Ba), 250 (×3, 100% O), 265 (×3, 56% Mg), 312 (×3, 38% Mg), 418 (×3, 100% O), 533 (×2, 100% O), 569 (×3, 96% O), 782 (100% O). In a polar crystal these are the transverse frequencies.", "Each element's frequency in cm⁻¹, if one of its atoms moved in every primitive cell, all in step, with the other atoms held, as a root mean square over sites and directions: Ba 102, Mg 282, W 224 and O 411. The root mean square of all the frequencies at Γ, with the three acoustic ones as zero, is 341 cm⁻¹."]}, "run_times": {"this_calculation": ["Our DFT code, PBE+U DFPT Γ-point phonons with their ground state (10 atoms, 4×4×4 k-mesh): 38 s on 4 vCPUs (AMD EPYC)."]}}